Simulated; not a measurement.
{"formula": "RbNaZn2P2", "space_group": "P-3m1", "property": "point defect", "of": {"defect": "Mn on Zn's site"}, "method": {"name": "HSE06 supercell at one k-point, with the atoms held where r²SCAN left them after a search in PBEsol, and corrected for its size", "program": "VASP 6.6.1, with our DFT code for the band gap and the permittivities, and pydefect 0.10.1 for the correction", "known_error": "Twelve levels of V to Ni in five semiconductors, none an oxide or halide, lay 0.2 eV too near the valence band on average and up to 0.75."}, "notes": ["Charges from +5 to −1 were calculated, in a supercell of 54 atoms whose images lie 11.9 Å apart. There, at one mean-value k-point, away from Γ, VASP relaxed 41 defect structures with PBEsol, and then, with r²SCAN, the best at each charge that the defect held. A relaxation stops, often at its first step in the second functional, once it is predicted to gain under 4 meV more in the first or 8 meV in the second, and that gain is counted. One that runs out of steps may have up to 50 meV left. The size correction (after Kumagai and Oba) uses a static permittivity of 8.8 to 13.1 by axis.", "VASP then ran HSE06 on five of the defect's structures and on the perfect cell, with the atoms held. Those are the states that were stable in r²SCAN or might become so, with any other spin that lay lowest in PBEsol but that neither of the two could hold, and the hybrid hasn't tested any other charge. The valence-band top is the perfect cell's highest level, moved by r²SCAN's step from its k-point to the true top, and the gap of 1.6 eV is HSE06's by our DFT code.", "Where Mn has a partly filled d or f shell, its levels are less sure, since its structures and spins come from semilocal functionals, and a hybrid too can misplace such a shell.", "Only the nearest neighbours are listed, so longer bonds may be left out.", "The remaining notes are on the crystal's structure and ground state.", "The gap in r²SCAN is typically 20 to 30% too narrow, by our tests."], "structure": {"cell": {"a": 4.046, "c": 9.678}, "sites": [["Rb", "1a", 0, 0, 0], ["Na", "1b", 0, 0, 0.5], ["Zn", "2d", "1/3", "2/3", 0.2854], ["P", "2d", "1/3", "2/3", 0.7206]], "relaxed_in": "r²SCAN", "starting_structure": "a calculated one from the Open Quantum Materials Database"}, "values": {"host_band_gap_eV": 1.61, "stable_charges": [0], "transition_levels": []}, "ground_state": {"method": "r²SCAN", "program": "our DFT code", "energy_above_hull_meV_per_atom": 0, "magnetic_order": "none"}, "notes_on_the_results": {"notes": ["The defect is neutral at every Fermi level, with no level found in the gap. No positive state was found to be stable in the gap (though the crossing (+1/0) lies only 0.21 eV inside the valence band). No negative state was found to be stable in the gap (though the crossing (0/−1) lies only 0.37 eV inside the conduction band).", "Counting from the valence-band top, the study from r²SCAN's energies, in the same gap, has no level in the gap.", "At a charge of 0, with five unpaired electrons and 96% of the atoms' spin on one Mn, it has 3 P at 2.39 Å, where Zn had 3 P at 2.34 Å.", "In HSE06 some of the charge is in a band at a charge of +5 and +3, so those are left out."]}, "run_times": {"this_property": ["Our DFT code, r²SCAN single point (6 atoms, 72 k-points): 6 s on 4 vCPUs (Intel Xeon).", "Our DFT code, HSE06 single point with band energies (6 atoms, 144 k-points, bands at 4 k-points): 75 s on 16 vCPUs (Intel Xeon).", "Our DFT code, r²SCAN single point with band energies (6 atoms, 144 k-points, bands at 4 k-points): 6 s on 4 vCPUs (Intel Xeon).", "Our DFT code, r²SCAN DFPT Γ-point phonons, permittivity and Born charges with their ground state (6 atoms, 243 k-points, 576-point k-mesh for the density and further k-points of its own for the field's response): 56 s on 16 vCPUs (Intel Xeon).", "pydefect, finite-size charge corrections, 47 runs: 1 to 5 s each on 4 vCPUs (AMD EPYC), summing to 2.0 min.", "Its runs, timed or not, include those on the perfect crystal, and the semilocal search for the defect's structures."]}}